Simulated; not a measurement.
{"material": "monolayer HfS₂ on Sb(01-12)", "family": "contacts to monolayer semiconductors", "design": {"channel": "HfS2", "contact": "Sb", "face": "(01-12)"}, "system": "monolayer HfS₂ on Sb(01-12)", "channel": "HfS₂", "contact": "Sb", "contact_structure": "arsenic type", "contact_face": "(01-12)", "method": "One unstrained sheet on a slab of the contact, relaxed in r²SCAN+rVV10 by our DFT code, with 0.1 eV of Gaussian smearing, from a structure that the learned potential PET-MAD had chosen and relaxed. The Fermi level and the electrostatic potential are from r²SCAN+rVV10 single points in our DFT code. The work of separation is from r²SCAN+rVV10 single points on the whole and its two parts, in our DFT code. The free sheet's HSE06 band edges, from our DFT code, with corrections for spin–orbit coupling and the k-mesh from r²SCAN+rVV10 in VASP 6.6.1 (our patched build), are placed by the electrostatic potential at the sheet's innermost atoms. The values are the cells' weighted mean. The sheet can shift the work function even of this contact's underside, so that is taken from a single point on each bare slab, with the contact's atoms left in place, in r²SCAN+rVV10 in our DFT code. The change in the vacuum level is counted from that bare underside too, so it includes any change that the sheet makes by moving the contact's top atoms.", "check_against_measurements": {"summary": "Against published spectra of 18 monolayers on clean conductors (such as those of Bruix et al.), hole barriers were 0.20 eV off (root mean square, and 0.64 at worst), and the change from one channel to another 0.13 eV off, while three monolayer transistors' electron barriers (Xing et al. and Liu et al.) were 0.16 to 0.63 eV under the calculated ones. The change from one contact to another is much less sure: in those spectra it was 0.23 eV off, no better than predicting no change (0.20), and in devices, mostly of thicker flakes that were calculated as one sheet, it was 0.34 eV off against 0.42, a gain that rests on one laboratory's series, with only 5 of 14 large calculated changes measured at half their size or more. One more measured contact gave no result, as its relaxation didn't settle. A later comparison, with one spectrum each of MoSSe, WSSe, PtTe₂, phosphorene, arsenene and PbI₂ (such as that of Sakano et al.), was worse: their hole barriers were 0.38 eV off (0.73 for phosphorene), and a change of channel 0.41 eV, against 0.73 for predicting none. Beyond those, only the dichalcogenides of Mo and W, PtSe₂, InSe and GaSe were compared. The other properties, the metallic compounds and most of the other contacts weren't.", "properties": {"electron barrier": {"bar": "missed, with an error of 0.23 eV in a change of contact in spectra, against 0.20 for predicting no change, though it met the bar in devices and, over all the spectra, for a change of channel", "least_change_taken_as_resolved": "0.45 eV"}, "hole barrier": {"bar": "missed, with an error of 0.23 eV in a change of contact in spectra, against 0.20 for predicting no change, though it met the bar in devices and, over all the spectra, for a change of channel", "least_change_taken_as_resolved": "0.45 eV"}}, "failed": {"a barrier's change between two contacts, against spectra": "an error in a change of 0.23 eV, against a bar of 0.40 and 0.20 for predicting no change, though it beat that against devices"}}, "limits": "This is an ideal, clean and static contact to an undoped sheet, unlike a metal that is evaporated straight onto one. The free sheet's edges are moved rigidly, which leaves out the contact's screening of the gap and the mixing of their states. Barriers read from transistors can be far lower. Only pure Fe, Co and Ni have spin, and no charge density wave is looked for, though a contact's free top layer can relax into one. A thin slab's work function and the change in its vacuum level swing with its thickness, and the sheet can settle differently on each slab. Here the two slabs' changes are 0.16 eV apart (3.9% of the work function).", "definitions": "The electron barrier is the sheet's conduction edge less the Fermi level, and the hole barrier the Fermi level less its valence edge. The spacing is between the two facing planes of atoms. The work of separation parts the two without letting either relax.", "free_sheet": {"structure": "1T", "lattice_A": [3.633, 3.633], "ionisation_energy_eV": 6.946, "electron_affinity_eV": 4.893}, "values": {"electron_barrier_eV": 0.239, "hole_barrier_eV": 1.814, "work_function_of_slab_underside_eV": 4.173, "vacuum_level_change_on_adding_sheet_eV": 0.924, "rigid_work_of_separation_J_per_m2": 0.356, "spacing_between_outer_planes_A": 3.245}, "cells": [{"contact_thickness": "8 planes", "contact_strains": [0.0194, -0.0195], "area_A2": 137.18, "weight": 0.5, "values": {"electron_barrier_eV": 0.228, "hole_barrier_eV": 1.825, "work_function_of_slab_underside_eV": 4.08, "vacuum_level_change_on_adding_sheet_eV": 1.006, "rigid_work_of_separation_J_per_m2": 0.352, "spacing_between_outer_planes_A": 3.213}, "largest_force_eV_per_A": 0.01, "structure_from_learned_potential": {"cell_A": [[-1.817, 9.439, 0.0], [-14.533, 0.0, 0.0], [0.0, 0.0, 29.305]], "symbols": ["Hf", "S", "S", "Hf", "S", "S", "Hf", "S", "S", "Hf", "S", "S", "Hf", "S", "S", "Hf", "S", "S", "Hf", "S", "S", "Hf", "S", "S", "Hf", "S", "S", "Hf", "S", "S", "Hf", "S", "S", "Hf", "S", "S", "Sb", "Sb", "Sb", "Sb", "Sb", "Sb", "Sb", "Sb", "Sb", "Sb", "Sb", "Sb", "Sb", "Sb", "Sb", "Sb", "Sb", "Sb", "Sb", "Sb", "Sb", "Sb", "Sb", "Sb", "Sb", "Sb", "Sb", "Sb", "Sb", "Sb", "Sb", "Sb", "Sb", "Sb", "Sb", "Sb", "Sb", "Sb", "Sb", "Sb", "Sb", "Sb", "Sb", "Sb", "Sb", "Sb", "Sb", "Sb", "Sb", "Sb", "Sb", "Sb", "Sb", "Sb", "Sb", "Sb"], "positions_A": [[-15.179, 6.645, 20.875], [-15.176, 8.745, 22.301], [-13.361, 7.702, 19.432], [-16.991, 9.797, 20.879], [-16.991, 11.894, 22.304], [-15.177, 10.847, 19.424], [-18.807, 12.936, 20.877], [-18.81, 15.039, 22.298], [-16.995, 13.988, 19.42], [-11.541, 6.646, 20.878], [-11.542, 8.747, 22.3], [-9.727, 7.692, 19.421], [-13.363, 9.8, 20.882], [-13.358, 11.898, 22.304], [-11.543, 10.84, 19.431], [-15.176, 12.942, 20.876], [-15.178, 15.041, 22.3], [-13.359, 13.988, 19.429], [-7.909, 6.651, 20.876], [-7.909, 8.748, 22.302], [-6.096, 7.704, 19.426], [-9.726, 9.789, 20.875], [-9.726, 11.892, 22.299], [-7.912, 10.847, 19.425], [-11.541, 12.946, 20.878], [-11.54, 15.041, 22.305], [-9.727, 13.992, 19.42], [-4.278, 6.656, 20.879], [-4.274, 8.75, 22.305], [-2.459, 7.696, 19.423], [-6.092, 9.796, 20.877], [-6.094, 11.896, 22.299], [-4.273, 10.837, 19.426], [-7.915, 12.944, 20.876], [-7.909, 15.042, 22.3], [-6.092, 13.991, 19.433], [0.188, -0.073, 16.168], [-4.239, 1.276, 16.17], [-8.64, 2.628, 16.166], [-13.058, 3.971, 16.168], [-2.937, 5.328, 16.164], [-7.34, 6.666, 16.167], [-11.766, 8.023, 16.167], [-8.578, 9.288, 16.17], [-11.173, 1.215, 16.168], [-1.05, 2.551, 16.173], [-5.466, 3.905, 16.163], [-9.872, 5.257, 16.174], [-14.291, 6.597, 16.166], [-4.163, 7.959, 16.172], [-4.477, 8.032, 13.31], [-8.889, 9.38, 13.31], [-11.484, 1.289, 13.31], [-1.363, 2.638, 13.31], [-5.775, 3.986, 13.31], [-10.187, 5.335, 13.31], [-14.599, 6.683, 13.31], [-11.436, 7.938, 13.3], [-15.848, 9.286, 13.3], [-3.91, 1.195, 13.3], [-8.322, 2.544, 13.3], [-12.734, 3.892, 13.3], [-2.612, 5.241, 13.3], [-7.024, 6.589, 13.3], [-7.138, 6.624, 9.863], [-11.55, 7.972, 9.863], [-15.962, 9.321, 9.863], [-4.024, 1.23, 9.863], [-8.436, 2.578, 9.863], [-12.848, 3.927, 9.863], [-2.726, 5.275, 9.863], [-14.097, 6.53, 9.864], [-3.976, 7.878, 9.864], [-8.388, 9.227, 9.864], [-10.983, 1.136, 9.864], [-0.862, 2.484, 9.864], [-5.273, 3.833, 9.864], [-9.685, 5.181, 9.864], [-9.799, 5.216, 7.018], [-14.211, 6.565, 7.018], [-4.09, 7.913, 7.018], [-8.502, 9.262, 7.018], [-11.097, 1.171, 7.018], [-0.976, 2.519, 7.018], [-5.387, 3.868, 7.018], [-2.225, 5.122, 7.0], [-6.637, 6.471, 7.0], [-11.048, 7.819, 7.0], [-15.46, 9.168, 7.0], [-3.522, 1.077, 7.0], [-7.934, 2.425, 7.0], [-12.346, 3.774, 7.0]]}, "structure_after_dft": {"cell_A": [[-1.817, 9.439, 0.0], [-14.533, 0.0, 0.0], [0.0, 0.0, 29.305]], "symbols": ["Hf", "S", "S", "Hf", "S", "S", "Hf", "S", "S", "Hf", "S", "S", "Hf", "S", "S", "Hf", "S", "S", "Hf", "S", "S", "Hf", "S", "S", "Hf", "S", "S", "Hf", "S", "S", "Hf", "S", "S", "Hf", "S", "S", "Sb", "Sb", "Sb", "Sb", "Sb", "Sb", "Sb", "Sb", "Sb", "Sb", "Sb", "Sb", "Sb", "Sb", "Sb", "Sb", "Sb", "Sb", "Sb", "Sb", "Sb", "Sb", "Sb", "Sb", "Sb", "Sb", "Sb", "Sb", "Sb", "Sb", "Sb", "Sb", "Sb", "Sb", "Sb", "Sb", "Sb", "Sb", "Sb", "Sb", "Sb", "Sb", "Sb", "Sb", "Sb", "Sb", "Sb", "Sb", "Sb", "Sb", "Sb", "Sb", "Sb", "Sb", "Sb", "Sb"], "positions_A": [[-15.156, 6.661, 20.924], [-15.159, 8.761, 22.354], [-13.338, 7.722, 19.475], [-16.971, 9.81, 20.916], [-16.969, 11.907, 22.347], [-15.154, 10.856, 19.459], [-18.787, 12.952, 20.919], [-18.786, 15.051, 22.356], [-16.977, 14.008, 19.458], [-11.522, 6.66, 20.914], [-11.52, 8.757, 22.354], [-9.708, 7.711, 19.457], [-13.339, 9.812, 20.932], [-13.343, 11.911, 22.35], [-11.518, 10.858, 19.476], [-15.158, 12.955, 20.906], [-15.155, 15.049, 22.346], [-13.336, 14.004, 19.461], [-7.89, 6.663, 20.908], [-7.887, 8.758, 22.346], [-6.07, 7.711, 19.461], [-9.705, 9.806, 20.922], [-9.706, 11.906, 22.356], [-7.892, 10.867, 19.466], [-11.52, 12.958, 20.924], [-11.52, 15.055, 22.348], [-9.704, 14.0, 19.461], [-4.254, 6.666, 20.93], [-4.257, 8.764, 22.35], [-2.437, 7.708, 19.468], [-6.074, 9.808, 20.91], [-6.071, 11.903, 22.35], [-4.255, 10.856, 19.46], [-7.89, 12.956, 20.928], [-7.895, 15.056, 22.352], [-6.068, 14.011, 19.48], [0.152, -0.055, 16.004], [-4.264, 1.292, 16.003], [-8.677, 2.642, 16.007], [-13.083, 3.989, 16.002], [-2.971, 5.339, 16.007], [-7.372, 6.687, 16.002], [-11.794, 8.035, 16.006], [-8.561, 9.285, 16.252], [-11.163, 1.201, 16.249], [-1.03, 2.547, 16.256], [-5.456, 3.893, 16.246], [-9.854, 5.249, 16.257], [-14.276, 6.586, 16.248], [-4.15, 7.947, 16.254], [-4.477, 8.032, 13.368], [-8.889, 9.38, 13.368], [-11.484, 1.289, 13.368], [-1.363, 2.638, 13.368], [-5.775, 3.986, 13.368], [-10.187, 5.335, 13.368], [-14.599, 6.683, 13.368], [-11.436, 7.938, 13.12], [-15.848, 9.286, 13.12], [-3.91, 1.195, 13.12], [-8.322, 2.544, 13.12], [-12.734, 3.892, 13.12], [-2.612, 5.241, 13.12], [-7.024, 6.589, 13.12], [-7.138, 6.624, 9.767], [-11.55, 7.972, 9.767], [-15.962, 9.321, 9.767], [-4.024, 1.23, 9.767], [-8.436, 2.578, 9.767], [-12.848, 3.927, 9.767], [-2.726, 5.275, 9.767], [-14.097, 6.53, 10.0], [-3.976, 7.878, 10.0], [-8.388, 9.227, 10.0], [-10.983, 1.136, 10.0], [-0.862, 2.484, 10.0], [-5.273, 3.833, 10.0], [-9.685, 5.181, 10.0], [-9.799, 5.216, 7.134], [-14.211, 6.565, 7.134], [-4.09, 7.913, 7.134], [-8.502, 9.262, 7.134], [-11.097, 1.171, 7.134], [-0.976, 2.519, 7.134], [-5.387, 3.868, 7.134], [-2.225, 5.122, 6.852], [-6.637, 6.471, 6.852], [-11.048, 7.819, 6.852], [-15.46, 9.168, 6.852], [-3.522, 1.077, 6.852], [-7.934, 2.425, 6.852], [-12.346, 3.774, 6.852]]}}, {"contact_thickness": "10 planes", "contact_strains": [0.0194, -0.0195], "area_A2": 137.18, "weight": 0.5, "values": {"electron_barrier_eV": 0.25, "hole_barrier_eV": 1.803, "work_function_of_slab_underside_eV": 4.267, "vacuum_level_change_on_adding_sheet_eV": 0.842, "rigid_work_of_separation_J_per_m2": 0.36, "spacing_between_outer_planes_A": 3.277}, "largest_force_eV_per_A": 0.024, "structure_from_learned_potential": {"cell_A": [[-1.817, 9.439, 0.0], [-14.533, 0.0, 0.0], [0.0, 0.0, 32.396]], "symbols": ["Hf", "S", "S", "Hf", "S", "S", "Hf", "S", "S", "Hf", "S", "S", "Hf", "S", "S", "Hf", "S", "S", "Hf", "S", "S", "Hf", "S", "S", "Hf", "S", "S", "Hf", "S", "S", "Hf", "S", "S", "Hf", "S", "S", "Sb", "Sb", "Sb", "Sb", "Sb", "Sb", "Sb", "Sb", "Sb", "Sb", "Sb", "Sb", "Sb", "Sb", "Sb", "Sb", "Sb", "Sb", "Sb", "Sb", "Sb", "Sb", "Sb", "Sb", "Sb", "Sb", "Sb", "Sb", "Sb", "Sb", "Sb", "Sb", "Sb", "Sb", "Sb", "Sb", "Sb", "Sb", "Sb", "Sb", "Sb", "Sb", "Sb", "Sb", "Sb", "Sb", "Sb", "Sb", "Sb", "Sb", "Sb", "Sb", "Sb", "Sb", "Sb", "Sb", "Sb", "Sb", "Sb", "Sb", "Sb", "Sb", "Sb", "Sb", "Sb", "Sb", "Sb", "Sb", "Sb", "Sb"], "positions_A": [[-11.874, 0.767, 23.974], [-11.871, 2.87, 25.392], [-10.055, 1.814, 22.526], [-13.686, 3.918, 23.963], [-13.683, 6.014, 25.392], [-11.869, 4.967, 22.513], [-15.503, 7.058, 23.97], [-15.505, 9.159, 25.396], [-13.69, 8.113, 22.518], [-8.234, 0.764, 23.97], [-8.237, 2.866, 25.394], [-6.424, 1.817, 22.512], [-10.054, 3.918, 23.971], [-10.051, 6.015, 25.393], [-8.234, 4.96, 22.517], [-11.868, 7.062, 23.965], [-11.868, 9.158, 25.393], [-10.05, 8.107, 22.514], [-4.603, 0.769, 23.962], [-4.602, 2.866, 25.39], [-2.784, 1.816, 22.515], [-6.423, 3.912, 23.969], [-6.422, 6.012, 25.394], [-4.606, 4.967, 22.522], [-8.236, 7.064, 23.967], [-8.232, 9.161, 25.393], [-6.417, 8.11, 22.514], [-0.97, 0.772, 23.971], [-0.967, 2.87, 25.393], [0.849, 1.815, 22.515], [-2.785, 3.913, 23.966], [-2.785, 6.01, 25.394], [-0.971, 4.963, 22.511], [-4.607, 7.062, 23.975], [-4.604, 9.163, 25.394], [-2.787, 8.106, 22.525], [0.175, -0.061, 19.262], [-4.242, 1.282, 19.264], [-8.649, 2.641, 19.258], [-13.064, 3.979, 19.265], [-2.946, 5.334, 19.261], [-7.35, 6.676, 19.264], [-11.773, 8.03, 19.265], [-8.555, 9.291, 19.228], [-11.155, 1.21, 19.217], [-1.032, 2.556, 19.227], [-5.448, 3.898, 19.223], [-9.857, 5.259, 19.223], [-14.27, 6.593, 19.227], [-4.148, 7.954, 19.221], [-4.477, 8.032, 16.302], [-8.889, 9.38, 16.302], [-11.484, 1.289, 16.302], [-1.363, 2.638, 16.302], [-5.775, 3.986, 16.302], [-10.187, 5.335, 16.302], [-14.599, 6.683, 16.302], [-11.436, 7.938, 16.317], [-15.848, 9.286, 16.317], [-3.91, 1.195, 16.317], [-8.322, 2.544, 16.317], [-12.734, 3.892, 16.317], [-2.612, 5.241, 16.317], [-7.024, 6.589, 16.317], [-7.138, 6.624, 13.164], [-11.55, 7.972, 13.164], [-15.962, 9.321, 13.164], [-4.024, 1.23, 13.164], [-8.436, 2.578, 13.164], [-12.848, 3.927, 13.164], [-2.726, 5.275, 13.164], [-14.097, 6.53, 13.106], [-3.976, 7.878, 13.106], [-8.388, 9.227, 13.106], [-10.983, 1.136, 13.106], [-0.862, 2.484, 13.106], [-5.273, 3.833, 13.106], [-9.685, 5.181, 13.106], [-9.799, 5.216, 9.969], [-14.211, 6.565, 9.969], [-4.09, 7.913, 9.969], [-8.502, 9.262, 9.969], [-11.097, 1.171, 9.969], [-0.976, 2.519, 9.969], [-5.387, 3.868, 9.969], [-2.225, 5.122, 9.978], [-6.637, 6.471, 9.978], [-11.048, 7.819, 9.978], [-15.46, 9.168, 9.978], [-3.522, 1.077, 9.978], [-7.934, 2.425, 9.978], [-12.346, 3.774, 9.978], [-12.46, 3.808, 7.056], [-2.339, 5.157, 7.056], [-6.751, 6.505, 7.056], [-11.162, 7.854, 7.056], [-15.574, 9.202, 7.056], [-3.636, 1.112, 7.056], [-8.048, 2.46, 7.056], [-4.886, 3.714, 7.0], [-9.297, 5.063, 7.0], [-13.709, 6.411, 7.0], [-3.588, 7.76, 7.0], [-8.0, 9.108, 7.0], [-10.595, 1.017, 7.0], [-0.474, 2.366, 7.0]]}, "structure_after_dft": {"cell_A": [[-1.817, 9.439, 0.0], [-14.533, 0.0, 0.0], [0.0, 0.0, 32.396]], "symbols": ["Hf", "S", "S", "Hf", "S", "S", "Hf", "S", "S", "Hf", "S", "S", "Hf", "S", "S", "Hf", "S", "S", "Hf", "S", "S", "Hf", "S", "S", "Hf", "S", "S", "Hf", "S", "S", "Hf", "S", "S", "Hf", "S", "S", "Sb", "Sb", "Sb", "Sb", "Sb", "Sb", "Sb", "Sb", "Sb", "Sb", "Sb", "Sb", "Sb", "Sb", "Sb", "Sb", "Sb", "Sb", "Sb", "Sb", "Sb", "Sb", "Sb", "Sb", "Sb", "Sb", "Sb", "Sb", "Sb", "Sb", "Sb", "Sb", "Sb", "Sb", "Sb", "Sb", "Sb", "Sb", "Sb", "Sb", "Sb", "Sb", "Sb", "Sb", "Sb", "Sb", "Sb", "Sb", "Sb", "Sb", "Sb", "Sb", "Sb", "Sb", "Sb", "Sb", "Sb", "Sb", "Sb", "Sb", "Sb", "Sb", "Sb", "Sb", "Sb", "Sb", "Sb", "Sb", "Sb", "Sb"], "positions_A": [[-11.868, 0.772, 23.969], [-11.869, 2.87, 25.4], [-10.048, 1.826, 22.52], [-13.683, 3.919, 23.961], [-13.68, 6.016, 25.392], [-11.858, 4.968, 22.51], [-15.5, 7.06, 23.96], [-15.496, 9.158, 25.399], [-13.686, 8.12, 22.505], [-8.233, 0.767, 23.959], [-8.226, 2.864, 25.398], [-6.418, 1.822, 22.499], [-10.048, 3.921, 23.979], [-10.049, 6.021, 25.399], [-8.233, 4.965, 22.514], [-11.868, 7.064, 23.956], [-11.862, 9.158, 25.393], [-10.043, 8.111, 22.504], [-4.601, 0.772, 23.956], [-4.598, 2.867, 25.392], [-2.774, 1.821, 22.51], [-6.418, 3.916, 23.962], [-6.417, 6.013, 25.399], [-4.599, 4.975, 22.515], [-8.232, 7.066, 23.969], [-8.228, 9.165, 25.395], [-6.412, 8.113, 22.51], [-0.964, 0.774, 23.976], [-0.962, 2.874, 25.399], [0.851, 1.818, 22.511], [-2.784, 3.916, 23.96], [-2.777, 6.012, 25.397], [-0.965, 4.965, 22.5], [-4.6, 7.067, 23.976], [-4.602, 9.166, 25.4], [-2.783, 8.115, 22.52], [0.165, -0.059, 19.238], [-4.253, 1.288, 19.229], [-8.661, 2.64, 19.238], [-13.074, 3.983, 19.23], [-2.955, 5.337, 19.234], [-7.362, 6.682, 19.234], [-11.779, 8.032, 19.23], [-8.546, 9.279, 19.198], [-11.142, 1.191, 19.186], [-1.019, 2.539, 19.198], [-5.434, 3.885, 19.187], [-9.843, 5.24, 19.196], [-14.256, 6.58, 19.193], [-4.134, 7.936, 19.189], [-4.477, 8.032, 16.291], [-8.889, 9.38, 16.291], [-11.484, 1.289, 16.291], [-1.363, 2.638, 16.291], [-5.775, 3.986, 16.291], [-10.187, 5.335, 16.291], [-14.599, 6.683, 16.291], [-11.436, 7.938, 16.306], [-15.848, 9.286, 16.306], [-3.91, 1.195, 16.306], [-8.322, 2.544, 16.306], [-12.734, 3.892, 16.306], [-2.612, 5.241, 16.306], [-7.024, 6.589, 16.306], [-7.138, 6.624, 13.172], [-11.55, 7.972, 13.172], [-15.962, 9.321, 13.172], [-4.024, 1.23, 13.172], [-8.436, 2.578, 13.172], [-12.848, 3.927, 13.172], [-2.726, 5.275, 13.172], [-14.097, 6.53, 13.09], [-3.976, 7.878, 13.09], [-8.388, 9.227, 13.09], [-10.983, 1.136, 13.09], [-0.862, 2.484, 13.09], [-5.273, 3.833, 13.09], [-9.685, 5.181, 13.09], [-9.799, 5.216, 9.974], [-14.211, 6.565, 9.974], [-4.09, 7.913, 9.974], [-8.502, 9.262, 9.974], [-11.097, 1.171, 9.974], [-0.976, 2.519, 9.974], [-5.387, 3.868, 9.974], [-2.225, 5.122, 10.002], [-6.637, 6.471, 10.002], [-11.048, 7.819, 10.002], [-15.46, 9.168, 10.002], [-3.522, 1.077, 10.002], [-7.934, 2.425, 10.002], [-12.346, 3.774, 10.002], [-12.46, 3.808, 7.098], [-2.339, 5.157, 7.098], [-6.751, 6.505, 7.098], [-11.162, 7.854, 7.098], [-15.574, 9.202, 7.098], [-3.636, 1.112, 7.098], [-8.048, 2.46, 7.098], [-4.886, 3.714, 7.022], [-9.297, 5.063, 7.022], [-13.709, 6.411, 7.022], [-3.588, 7.76, 7.022], [-8.0, 9.108, 7.022], [-10.595, 1.017, 7.022], [-0.474, 2.366, 7.022]]}}], "notes_on_the_results": {"notes": ["in the first cell, the slab no longer has its crystal's structure, since two of its planes that were built 0.21 Å apart have changed places, and lie 0.25 Å apart", "in the second cell, the slab no longer has its crystal's structure, since two of its planes that were built 0.21 Å apart are now nearly level (0.03 Å apart)", "in the slab's own method the sheet's conduction edge lies at +0.05 eV from the Fermi level, so with 0.1 eV of smearing electrons enter that band and hold the Fermi level there; the electron barrier uses HSE06's edge with its spin–orbit shift, which lies at +0.19 eV from that one"]}, "run_times": ["starting structure from the learned potential PET-MAD, 2 runs (92 to 106 atoms): 44 s each on 16 vCPUs (AMD EPYC).", "r²SCAN+rVV10 relaxation in our DFT code (92 atoms): 2,004 s on 16 vCPUs (AMD EPYC).", "r²SCAN+rVV10 single point in our DFT code, 2 runs (92 to 106 atoms): 125 to 286 s each on 60 vCPUs (AMD EPYC).", "r²SCAN+rVV10 single points on the whole and its two parts in our DFT code (92 atoms): 634 s on 16 vCPUs (Intel Xeon).", "r²SCAN+rVV10 relaxation in our DFT code (106 atoms): 444 s on 60 vCPUs (AMD EPYC).", "r²SCAN+rVV10 single points on the whole and its two parts in our DFT code (106 atoms): 275 s on 60 vCPUs (AMD EPYC).", "single point in r²SCAN+rVV10, in our DFT code, 2 runs (56 to 70 atoms): 50 to 60 s each on 16 vCPUs (AMD EPYC)."]}